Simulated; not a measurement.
{"formula": "PdGa", "space_group": "P2_13", "property": "vacancy", "of": {"defect": "Pd vacancy", "charge": 0}, "method": {"name": "r²SCAN supercell, relaxed in a fixed cell", "program": "dft", "known_error": "In 25 pure metals the vacancy's energy was 0.3 eV from the measured one on average and up to 1.1 eV off; no alloy or metallic compound was checked, and of magnetic compounds only two oxides, whose O vacancies were 0.3 and 0.9 eV too high."}, "notes": ["It is in a supercell of 64 atoms that repeats every 9.8 Å.", "In the compound the chemical potential of Pd is at most its element's, and wherever it is lower, the vacancy costs less by as much."], "caution": "The crystal's structure or ground state is in some doubt; see the notes after the results.", "values": {"formation_energy_with_its_atom_put_in_its_element_eV": 1.7, "the_same_with_no_atom_moved_eV": 1.88, "element_as": "fcc Pd (space group Fm-3m, ferromagnetic in r²SCAN, unlike the real metal; the moments lower that metal by about 10 meV per Pd atom)", "change_of_net_moment_muB": 0.0}, "structure": {"cell": {"a": 4.905}, "sites": [["Pd", "4a", 0.3581, 0.3581, 0.3581], ["Ga", "4a", 0.6571, 0.6571, 0.6571]], "relaxed_in": "r²SCAN", "starting_structure": "a measured one from the Crystallography Open Database"}, "ground_state": {"method": "r²SCAN", "program": "dft", "energy_above_hull_meV_per_atom": 0, "magnetic_order": "none"}, "notes_on_the_results": {"notes": ["Relaxing moves the nearest atoms: 7 Ga by 0.01 to 0.14 Å inwards; 6 Pd by 0.03 Å inwards.", "A learned potential (PET-OMat) gave DFT its first guess, and found no other low minimum by pushing the atoms around this vacancy.", "The remaining notes are on the crystal's structure and ground state.", "Learned potentials relaxed some other structures of this formula and put them higher, and DFT didn't calculate them, so one may still be lower."]}, "run_times": {"this_property": ["The learned potential PET-OMat, relaxations of a supercell with a vacancy (63 atoms, 1 defect position): 23 s on 16 vCPUs (AMD EPYC).", "r²SCAN relaxation in a fixed cell, 2 runs (3×3×3 k-mesh): 38 s (64 atoms, 4 steps) and 42 s (63 atoms, 3 steps) on 16 vCPUs (AMD EPYC).", "r²SCAN single point, 4 runs (63 atoms): from 35 s (3×3×3 k-mesh) to 3.5 min (250 k-points) on 16 vCPUs (AMD EPYC), summing to 6.2 min.", "r²SCAN single point, 2 runs (8 atoms): 8 s (6×6×6 k-mesh) and 26 s (2,000 k-points) on 4 vCPUs (AMD EPYC).", "Together these used 2.1 vCPU-hours.", "Its runs, timed or not, include those on the perfect crystal, but not any shared ones behind its element's energy."]}}